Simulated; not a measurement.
{"property": "adsorption energy beyond DFT", "adsorbate": "RuCp2", "adsorbate_name": "bis(cyclopentadienyl)ruthenium", "adsorbate_formula": "C10H10Ru", "surface": "amorphous SiO₂ with 4.1 OH per nm²", "series": ["Adsorption of compounds of Ru on amorphous SiO₂ with 4.1 OH per nm², changing the ligands", "Adsorption of the compounds MCp2 on amorphous SiO₂ with 4.1 OH per nm², changing the central atom M", "Adsorption of RuCp2 on hydroxylated amorphous oxides, changing the oxide", "Adsorption of RuCp2 on hydroxylated SiO₂, changing its form and face", "Adsorption of RuCp2 on the metals, nitrides and oxides that meet in selective deposition, changing the surface", "Adsorption of RuCp2 on amorphous SiO₂, changing how the surface is ended"], "definition": "The energy of the slab with one adsorbate, less those of the relaxed clean slab and the free adsorbate, so that a negative one means binding. It has no zero-point, thermal or spin–orbit term.", "slab": "The slab was cut from a glass that the learned potential PET-MAD-S 1.6 quenched from the melt, and that r²SCAN+rVV10 relaxed to zero stress. Its lower part is held, and the cut bonds there are capped with H or OH. That potential chose which silanols to condense, and annealed the top, and r²SCAN+rVV10 then chose among several forms. Its cell has 60 O, 29 Si and 12 H, and one adsorbate on one side, which is 0.69 per nm².", "structures": "A value beyond DFT is from single points on r²SCAN+rVV10's lattice and structures, and not at its own minimum. The structure with the adsorbate is the lowest found in which it stays whole, from poses that learned potentials proposed. No atom of it is within bonding distance of the surface, and it has no ordinary hydrogen bond.", "methods": {"RPA": "Exact exchange and the RPA's correlation on PBEsol's orbitals, with PAW, cutoffs of 570 eV for the orbitals and 200 eV for the response, and the DFT code's own corrections for that cutoff and for the mesh. It takes the whole slab, without spin, in a cell 24 Å high, with the Γ point, and the free adsorbate in a box. rSE adds renormalised single excitations.", "CCSD(T)-corrected": "The slab's value in RPA+rSE, plus CCSD(T)'s less RPA+rSE's on the slab's atoms that lie round the adsorbate, which are cut alike from the clean slab. With H on their 12 cut bonds they make a cluster of 2 separate pieces, H10O6Si5 and H4O2Si. CCSD(T) is MP2, extrapolated from triple- and quadruple-zeta sets with half of the counterpoise correction, plus its difference from MP2 in the smaller set, with frozen cores, frozen natural orbitals and a tolerance of 1 meV. The sets are correlation-consistent, with diffuse functions on O, and core–valence ones on Ru, with a pseudopotential past Ni. The cluster's RPA is extrapolated like its MP2, and its functionals take the larger set.", "the functionals": "Plane-wave PAW DFT, with a dipole correction and Gaussian smearing of 0.01 eV, extrapolated to none. r²SCAN+rVV10 relaxed the slabs at a cutoff of 570 eV with the Γ point. rev-vdW-DF2, RPBE-D3, HSE06-D3 and ωB97M-V are self-consistent single points on those structures, at 510 eV (570 for ωB97M-V). D3 is the dftd3 library's, with zero damping for RPBE and Becke–Johnson damping for HSE06. The free adsorbate is in a box, at Γ, relaxed from a conformer that the learned potential OrbMol chose. The DFT code's cutoffs are the middle of a smooth edge, and its single points have its search for lower electronic states. The slab's runs have no spin, and that with the adsorbate was tested for a magnetic state."}, "known_errors": {"beyond DFT": "This sort of face and adsorbate is unchecked against measurements. Against 14 measured energies of small molecules on hydroxylated silica, CCSD(T)-corrected erred by 0.43 eV (79%) on average, nearly all by binding too strongly, which missed our marks; r²SCAN+rVV10 erred by 0.51 eV (95%) in the same cases. All but one set a powder against the best site of one patch of glass, which is a hollow or a strained Si. In tests of convergence alone, a finer mesh or a higher response cutoff moved the RPA by 0.01 eV (1%) on average. A larger cluster moved the corrected value by 0.01 eV (1%). It also keeps the difference between RPA+rSE in plane waves and in Gaussians, which was 0.02 eV (2%) on average and 0.09 eV at most.", "the functionals": "Against 14 measured energies of small molecules on hydroxylated silica, r²SCAN+rVV10 failed our check. It missed them by 0.51 eV on average (95% of their mean), mostly binding too strongly, and changes between like cases by 0.30 eV (326%). The other methods' errors in the energies were 83% in rev-vdW-DF2, 78% in RPBE-D3, 101% in HSE06-D3 and 93% in ωB97M-V. All but one of those cases set a powder against the best site of a small patch of glass, which has deep hollows and strained Si. They leave out additions across a Si–O bond, by a rule made after the first results. On quartz, the one crystal, r²SCAN+rVV10's error was 5%. None of those adsorbates had Ru. In 76 adsorptions of molecules on silicon and, less often, its oxide and nitride, mostly weak ones, the mean differences from our values corrected to CCSD(T) were 8% (0.05 eV) for r²SCAN+rVV10, 10% for rev-vdW-DF2, 12% for ωB97M-V, 15% for RPBE-D3 and 17% for HSE06-D3. In 70 random cases, two searches that were at least as thorough as this one differed by over 0.05 eV in five (by up to 1.2 eV, or about 50%), and in a sixth only one of them found a minimum with the molecule whole. So a lower structure is missed in a few per cent or more. In 25 cases, 1.3 to 2 times the area moved the energy by 0.02 eV on average (1%), and 0.19 at most. In 27 cases on nine crystalline faces, a slab half as thick again moved it by 0.01 eV on average (1%) and 0.08 at most, but on rutile TiO₂(110) the thickness moved it by up to 0.3 eV (12%). "}, "notes": ["This is one patch of 1.5 nm² of one glass, whose sites differ from each other and from other patches'. It has strained small rings, and hollows about 5 Å deep.", "The energies here count from a higher, metastable form."], "doubts": ["Some of these results are doubtful; see the notes after them."], "adsorption_energy_eV": {"CCSD(T)-corrected": -0.86, "RPA+rSE": -0.93, "RPA": -0.75, "r²SCAN+rVV10": -1.01, "rev-vdW-DF2": -0.9, "RPBE-D3": -1.01, "HSE06-D3": -1.04, "ωB97M-V": -1.04}, "agreement": "All the methods agree on the sign.", "by_how_much_each_binds_more_than_that_CCSD(T)_value_percent": {"RPA+rSE": 8, "RPA": -13, "r²SCAN+rVV10": 17, "rev-vdW-DF2": 5, "RPBE-D3": 17, "HSE06-D3": 21, "ωB97M-V": 21}, "parts_of_RPA+rSE_eV": {"without_correlation": 0.63, "RPA_correlation": -1.38, "single_excitations": -0.18}, "the_cluster": {"adsorption_energy_on_it_alone_eV": {"r²SCAN+rVV10": -0.71, "ωB97M-V": -0.69, "Hartree–Fock": 0.34, "MP2": -0.74, "RPA": -0.53, "RPA+rSE": -0.7, "CCSD(T)": -0.64}, "the_slab's_CCSD(T)_value_with_r²SCAN+rVV10_in_place_of_RPA+rSE_eV": -0.94, "whole_counterpoise_correction_of_extrapolated_MP2_eV": 0.033, "largest_T1_diagnostic": 0.021, "structure": {"about": "In Å, with z along the outward normal. The cluster's last 12 H are its caps.", "adsorbate": ["Ru 0.00 0.00 0.00", "C 1.89 -0.74 -0.83", "C 1.91 0.69 -0.83", "C 0.84 1.15 -1.66", "C 0.16 0.00 -2.17", "C 0.81 -1.17 -1.66", "H 2.57 -1.38 -0.30", "H 2.61 1.31 -0.30", "H 0.64 2.18 -1.89", "H -0.68 0.01 -2.85", "H 0.53 -2.19 -1.86", "C -0.22 0.72 2.05", "C -0.16 -0.71 2.05", "C -1.27 -1.21 1.31", "C -2.03 -0.08 0.84", "C -1.38 1.11 1.30", "H 0.48 1.39 2.52", "H 0.60 -1.31 2.53", "H -1.51 -2.24 1.13", "H -2.96 -0.13 0.29", "H -1.71 2.12 1.14"], "cluster": ["Si 0.00 0.22 -5.79", "Si 0.70 -2.81 -5.30", "O 0.64 -1.18 -5.23", "O 0.42 1.50 -4.86", "Si -0.12 3.04 -4.70", "O -2.62 -1.26 -4.03", "O -1.61 3.01 -4.06", "Si -3.04 -2.40 -2.96", "Si -0.13 5.36 -3.06", "Si -2.14 3.49 -2.57", "O -1.12 4.63 -1.99", "O 0.67 4.09 -3.73", "O -2.10 -2.37 -1.66", "H -1.74 -1.55 -1.27", "O -2.27 2.22 -1.56", "H -1.52 1.71 -1.19", "H 0.45 0.45 -7.19", "H -1.48 0.20 -5.87", "H 1.15 -3.27 -6.64", "H -0.67 -3.32 -5.06", "H 1.57 -3.44 -4.27", "H 0.07 3.68 -6.03", "H -2.79 -0.94 -4.92", "H -2.86 -3.76 -3.52", "H -4.47 -2.13 -2.64", "H -1.03 6.14 -3.96", "H 0.89 6.33 -2.60", "H -3.51 4.04 -2.69"]}}, "notes_on_the_results": {"doubts": ["CCSD(T)'s value moves by 0.07 eV if r²SCAN+rVV10 takes RPA+rSE's place, so it is less sure than usual."]}, "run_times": ["r²SCAN+rVV10 and ωB97M-V on capped clusters or the free adsorbate, in a quadruple-zeta basis, in the DFT code (49 atoms): 10 s on one H200.", "r²SCAN+rVV10 and ωB97M-V on capped clusters or the free adsorbate, in a quadruple-zeta basis, in the DFT code (21 atoms): 9 s on one H100.", "MP2 on capped clusters or the adsorbate, in triple- and quadruple-zeta bases, in the DFT code, 2 runs (21 to 49 atoms): 11 to 130 s each on one H200.", "the RPA on PBEsol's orbitals, for capped clusters or the adsorbate, in triple- and quadruple-zeta bases, in the DFT code, 2 runs (21 to 49 atoms): 11 to 119 s each on one H200.", "CCSD(T) on capped clusters or the free adsorbate, in a triple-zeta basis, in the DFT code, 2 runs (21 to 49 atoms): 15 to 42 s each on one H200.", "the RPA on PBEsol's orbitals, in the DFT code, 2 runs (101 to 122 atoms): 87 to 99 s each on one H200.", "the RPA on PBEsol's orbitals, for the free adsorbate, in the DFT code (21 atoms): 56 s on one H200."]}